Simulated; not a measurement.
{"formula": "Ce4N2Se3", "space_group": "C2/c", "property": "lattice thermal conductivity", "of": {"temperature_K": 600}, "method": {"name": "the phonons' Boltzmann equation with three-phonon, four-phonon and isotope scattering but none by electrons or spins, and wave-like tunnelling between branches, on forces from r²SCAN", "program": "The DFT code, phono3py 4.13 and FourPhonon 1.3, with our own scripts for the force constants", "known_error": "In our test on six metals, against the lattice's part in published calculations that have the electrons' scattering, three came within 15% and three were about 2 to 4 times too high, and four carbides and nitrides that we checked for their high values were 4 to 9 times too high."}, "notes": ["The crystal is taken as perfectly ordered, and any mixing of its elements on one kind of site, as in a solid solution, would usually lower the conductivity, and greatly if their masses differ widely.", "The conductivity is a mean over directions, for the perfect lattice as it is at 0 K, whether or not that survives to this temperature.", "The force constants were fitted to the forces in 78 randomly displaced supercells, without the long-range forces of Born charges, which need a gap.", "The forces are those of the ferromagnetic state that was calculated, at 0 K. Heat that the spins carry is left out, and so is their scattering of phonons. That scattering would lower the lattice's part, above all where the spins are disordered.", "In r²SCAN the crystal has no gap, or one of under 0.1 eV. Heat that electrons carry, which is most of a good metal's, is left out, and so is their scattering of phonons. In our test, InAs, InSb and black phosphorus, whose calculated gaps are under 0.1 eV, came within 13% of their measured conductivities. Cu, TiC and θ-TaN came within 15% of the lattice's part in published calculations that have that scattering, but W was 4 times as high. Al was about 2 to 3.5 times as high as published even without it. TiN, HfN, TaC and NbC, which were checked for their high values, were 4 to 9 times as high as published lattice parts.", "The strongest bonds set the cubic forces' share, which says little of a loosely held atom.", "The carriers' medians are weighted by the heat that each mode carries, and that of the free path needn't be the product of the other two. These medians follow whichever modes still carry the heat, so more scattering can raise them.", "Branches are counted from the lowest at each wavevector.", "The phonons' mesh has 450 wavevectors, and a listed mode's share of the heat is that of all its equivalent wavevectors together. The modes nearest Γ also stand for the longer waves that the mesh misses, so their shares, and those of the lowest frequencies, depend on the mesh.", "Tunnelling between branches is in the conductivity, and is left out of the shares of the heat and of the medians.", "An element's sites are numbered in the order in which the structure lists them.", "The heat capacity and the diffusivity too are the vibrations' alone.", "The supercells' electrons are smeared by 0.2 eV, which weakens any anomaly that comes from the Fermi surface.", "Wavevectors q are in the reciprocal axes of the conventional cell.", "The remaining notes are on the crystal's structure and ground state.", "r²SCAN leaves the 4f electron of trivalent Ce at the Fermi level, which can make an insulator a metal. A partly filled 4f shell has several states in r²SCAN, and a calculation can end in one that is up to 0.1 eV per atom above the lowest.", "r²SCAN can give a metal moments that are too large, or that the real one lacks, and can choose the wrong order."], "caution": "Some of these results are doubtful; see the notes after them.", "values": {"conductivity_W_per_m_K": 1.2, "conductivity_by_axis_W_per_m_K": {"a": 1.1, "b": 1.3, "c": 1.1}, "principal_conductivities_W_per_m_K": [0.97, 1.3, 1.3], "isotopically_pure_conductivity_W_per_m_K": 1.2, "conductivity_in_100_nm_grains_W_per_m_K": 0.98, "conductivity_by_axis_within_one_100_nm_grain_W_per_m_K": {"a": 0.9, "b": 1.1, "c": 0.94}, "frequency_below_which_heat_is_carried_in_100_nm_grains_cm-1": {"50%": 47, "90%": 133}, "percent_of_heat_by_the_lowest_three_branches_in_100_nm_grains": 66, "lattice_thermal_diffusivity_mm2_per_s": 0.7, "isochoric_heat_capacity_MJ_per_m3_K": 1.67, "heat_carriers": {"median_free_path_nm": 13, "median_speed_km_per_s": 2.1, "median_lifetime_ps": 5.2, "percent_of_heat_capacity_that_carries_half_the_heat": 0.86}, "frequency_below_which_heat_is_carried_cm-1": {"50%": 42, "90%": 119}, "percent_of_heat_by_frequency_cm-1": {"0 to 20": 17, "20 to 40": 30, "40 to 60": 26, "60 to 80": 9, "80 to 100": 4, "100 to 120": 5, "120 to 140": 3, "140 to 160": 2, "160 to 180": 1, "over 180": 4}, "percent_of_heat_by_branch": {"1": 23, "2": 25, "3": 24, "4": 3, "5": 2, "6": 1, "7 to 54": 20}, "modes_that_carry_the_most_heat": [{"branch": 1, "at": "q = (1/5, 0, 0)", "equivalent_wavevectors": 2, "frequency_cm-1": 12, "speed_km_per_s": 2.5, "lifetime_ps": 69, "percent_of_heat": 3.0}, {"branch": 2, "at": "q = (0, 0, 1/9)", "equivalent_wavevectors": 2, "frequency_cm-1": 13, "speed_km_per_s": 2.6, "lifetime_ps": 46, "percent_of_heat": 2.5}, {"branch": 3, "at": "q = (0, 1/5, 1/9)", "equivalent_wavevectors": 4, "frequency_cm-1": 36, "speed_km_per_s": 4.1, "lifetime_ps": 9.6, "percent_of_heat": 2.3}, {"branch": 1, "at": "q = (0, 0, 1/9)", "equivalent_wavevectors": 2, "frequency_cm-1": 12, "speed_km_per_s": 2.2, "lifetime_ps": 59, "percent_of_heat": 2.2}, {"branch": 3, "at": "q = (1/5, 1/5, 1/9)", "equivalent_wavevectors": 4, "frequency_cm-1": 43, "speed_km_per_s": 4.0, "lifetime_ps": 11, "percent_of_heat": 2.1}, {"branch": 3, "at": "q = (1/5, 1/5, 0)", "equivalent_wavevectors": 4, "frequency_cm-1": 35, "speed_km_per_s": 4.1, "lifetime_ps": 8.6, "percent_of_heat": 2.1}, {"branch": 2, "at": "q = (0, 1/5, 0)", "equivalent_wavevectors": 2, "frequency_cm-1": 16, "speed_km_per_s": 2.5, "lifetime_ps": 34, "percent_of_heat": 1.9}, {"branch": 3, "at": "q = (0, 1/5, 0)", "equivalent_wavevectors": 2, "frequency_cm-1": 29, "speed_km_per_s": 4.4, "lifetime_ps": 9.5, "percent_of_heat": 1.7}], "heat_capacity_weighted_anharmonic_linewidth_percent_of_frequency": 3.0, "cubic_forces_at_classical_thermal_displacements_percent_of_harmonic": 22, "four_phonon_percent_of_heat_carrying_phonons_scattering": 14, "tunnelling_percent_of_conductivity": 17}, "structure": {"cell": {"a": 13.172, "b": 10.21, "c": 6.511, "beta": 90.3}, "sites": [["Ce", "8f", 0.1257, 0.1815, 0.0285], ["Ce", "8f", 0.1648, 0.4239, 0.5757], ["N", "8f", 0.2056, 0.3749, 0.9168], ["Se", "4e", 0, 0.4021, 0.25], ["Se", "8f", 0.117, 0.1313, 0.5385]], "relaxed_in": "r²SCAN", "starting_structure": "a calculated one from the Materials Project"}, "ground_state": {"method": "r²SCAN", "program": "dft", "energy_above_hull_meV_per_atom": 0, "magnetic_order": "ferromagnetic", "kind_of_order_is_decided_in_this_method": false}, "notes_on_the_results": {"notes": ["The direction of the lowest principal value lies 44° from a.", "The conductivity would be 18% higher without four-phonon scattering, and unchanged in the relaxation-time approximation.", "Our own correction for the longest sound waves, which phono3py's mesh samples poorly, gives 11% of the conductivity.", "The grains' walls are taken to scatter every phonon. The conductivity in grains includes 0.21 W/(m K) of tunnelling, which was calculated again with the walls' scattering added to the modes' widths. The values by axis within one grain include tunnelling.", "Tunnelling isn't calculated again for the mean values without four-phonon scattering and with one isotope of each element, but is held at 0.20 W/(m K).", "By the fitted force constants, the lowest optical mode at Γ is 70 cm⁻¹, with 71% of its kinetic energy on Ce (43% on Ce2 and 28% on Ce1) and 28% on Se (14% on Se1 and 14% on Se2); and the lowest mode of the waves that double the cell, at q = (1/2, 1/2, 0), is 40 cm⁻¹, moving the atoms mostly along c, with 74% of its kinetic energy on Ce (40% on Ce2 and 35% on Ce1) and 22% on Se (12% on Se1 and 10% on Se2). A mode can be low because its atoms are heavy, so these shares needn't show which atom is held most loosely.", "The fitted force constants give no imaginary phonon.", "Its stability wasn't tested further by a spectrum from frozen waves.", "The remaining notes are on the crystal's structure and ground state.", "The magnetic order is undecided, since the lowest states are too close to rank with confidence.", "The ground state's bands, in r²SCAN, touch or overlap only slightly, and that functional can close a real gap."]}, "run_times": {"this_property": ["Drawing of randomly displaced supercells: 2 s on 4 vCPUs (AMD EPYC).", "r²SCAN single point, 79 runs (spin-polarised): from 3.9 min (54 atoms, 12 k-points) to 38 min (90 atoms, 12 k-points) on 16 vCPUs (Intel Xeon), summing to 21 h.", "r²SCAN single point, 2 runs (90 atoms, 36 k-points, spin-polarised): 18 to 27 min each on 32 vCPUs (Intel Xeon).", "r²SCAN single point, with its SCF unconverged, 2 runs (54 atoms, 48 k-points, spin-polarised): 6.3 to 7.6 h each on 16 vCPUs (Intel Xeon).", "r²SCAN single point, out of memory (54 atoms, 48 k-points, spin-polarised): 2 s on 32 vCPUs (Intel Xeon).", "phono3py and FourPhonon, phonon Boltzmann transport with three-phonon scattering and randomly sampled four-phonon processes, after a fit of force constants to given forces (18 atoms, 450 three-phonon q-points): 3.6 min on 16 vCPUs (AMD EPYC).", "Together these used 585 vCPU-hours."]}}